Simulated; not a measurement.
{"formula": "C6H3ClN3S2Se2", "space_group": "P2_12_12_1", "property": "electric field gradients and quadrupole couplings", "method": {"name": "r²SCAN+rVV10", "program": "dft", "known_error": "In our tests on 74 crystals, none a known magnet or with a U, 83 quadrupole couplings lay typically 10% from the measured ones, but small ones can be far off, and in four salts with nearly degenerate d orbitals Fe's Mössbauer splittings were mostly 1.6 to 3 times too large."}, "notes": ["The gradients are for atoms at rest. Vzz is the tensor's principal value of largest size. A coupling is the size of eQVzz/h, for the isotope's tabulated quadrupole moment Q (Stone, IAEA, INDC(NDS)-0833, 2021). A site's number counts its element's sites in the structure's order.", "The gradients are those of the magnetic state, whose order, uneven filling of the orbitals or slight distortion can give a site a gradient or an asymmetry that the structure's symmetry forbids. Where it makes a site's atoms differ, the largest is given. An NQR line leaves out the hyperfine field of that order, which would split it.", "Our tests had no ²H, and no ¹⁴N in a molecule. Where water or a CH₃, NH₃ or NH₄ group turns, a measured coupling is an average, and can be far smaller.", "The remaining notes are on the crystal's structure and ground state.", "r²SCAN+rVV10 can choose the wrong magnetic order, or give one to a crystal that really has none."], "caution": "The crystal's structure or ground state is in some doubt; see the notes after the results.", "values": {"sites": {"C1": {"Vzz_1e21_V_per_m2": 2.76, "asymmetry": 0.73}, "C2": {"Vzz_1e21_V_per_m2": 3.68, "asymmetry": 0.18}, "C3": {"Vzz_1e21_V_per_m2": -1.42, "asymmetry": 0.37}, "C4": {"Vzz_1e21_V_per_m2": 1.38, "asymmetry": 0.65}, "C5": {"Vzz_1e21_V_per_m2": 1.35, "asymmetry": 0.76}, "C6": {"Vzz_1e21_V_per_m2": -1.32, "asymmetry": 0.34}, "H1": {"Vzz_1e21_V_per_m2": 2.74, "asymmetry": 0.08, "isotope": "2H", "quadrupole_coupling_size_MHz": 0.189, "highest_NQR_line_MHz": 0.146}, "H2": {"Vzz_1e21_V_per_m2": 2.76, "asymmetry": 0.06, "isotope": "2H", "quadrupole_coupling_size_MHz": 0.191, "highest_NQR_line_MHz": 0.146}, "H3": {"Vzz_1e21_V_per_m2": 2.77, "asymmetry": 0.08, "isotope": "2H", "quadrupole_coupling_size_MHz": 0.191, "highest_NQR_line_MHz": 0.147}, "N1": {"Vzz_1e21_V_per_m2": -8.98, "asymmetry": 0.06, "isotope": "14N", "quadrupole_coupling_size_MHz": 4.44, "highest_NQR_line_MHz": 3.4}, "N2": {"Vzz_1e21_V_per_m2": 6.57, "asymmetry": 0.61, "isotope": "14N", "quadrupole_coupling_size_MHz": 3.25, "highest_NQR_line_MHz": 2.93}, "N3": {"Vzz_1e21_V_per_m2": 6.81, "asymmetry": 0.54, "isotope": "14N", "quadrupole_coupling_size_MHz": 3.36, "highest_NQR_line_MHz": 2.97}, "Se1": {"Vzz_1e21_V_per_m2": -49.8, "asymmetry": 0.59}, "Se2": {"Vzz_1e21_V_per_m2": -50.0, "asymmetry": 0.53}, "S1": {"Vzz_1e21_V_per_m2": -28.7, "asymmetry": 0.8, "isotope": "33S", "quadrupole_coupling_size_MHz": 48.2, "highest_NQR_line_MHz": 26.5}, "S2": {"Vzz_1e21_V_per_m2": -27.7, "asymmetry": 0.77, "isotope": "33S", "quadrupole_coupling_size_MHz": 46.5, "highest_NQR_line_MHz": 25.4}, "Cl": {"Vzz_1e21_V_per_m2": 35.2, "asymmetry": 0.1, "Vzz_axis": "towards a neighbouring C", "isotope": "35Cl", "quadrupole_coupling_size_MHz": 69.6, "highest_NQR_line_MHz": 34.8}}}, "structure": {"cell": {"a": 4.115, "b": 14.938, "c": 15.984}, "sites": [["C", "4a", 0.0165, 0.0956, 0.3047], ["C", "4a", 0.0609, 0.8626, 0.4565], ["C", "4a", 0.1289, 0.5175, 0.0663], ["C", "4a", 0.1331, 0.596, 0.1177], ["C", "4a", 0.1843, 0.0207, 0.2777], ["C", "4a", 0.2061, 0.9435, 0.3302], ["H", "4a", 0.0369, 0.3066, 0.0794], ["H", "4a", 0.0806, 0.3731, 0.987], ["H", "4a", 0.1864, 0.1515, 0.9724], ["N", "4a", 0.0449, 0.9437, 0.4061], ["N", "4a", 0.1263, 0.1273, 0.8087], ["N", "4a", 0.214, 0.4869, 0.4952], ["Se", "4a", 0.1135, 0.9894, 0.6735], ["Se", "4a", 0.1481, 0.3048, 0.5723], ["S", "4a", 0.0495, 0.6264, 0.7839], ["S", "4a", 0.0271, 0.3957, 0.4623], ["Cl", "4a", -0.0095, 0.1888, 0.2415]], "relaxed_in": "r²SCAN+rVV10", "starting_structure": "a measured one from the Crystallography Open Database"}, "ground_state": {"method": "r²SCAN+rVV10", "program": "dft", "energy_above_hull_meV_per_atom": 356, "magnetic_order": "ferromagnetic", "kind_of_order_is_decided_in_this_method": false}, "notes_on_the_results": {"notes": ["Among the atoms of Cl, Vzz lies along 4 different directions.", "By Löwdin's projections, Cl's p orbital along the axis of Vzz holds 1.26 electrons, and the two across it 1.92 each on average. These counts move charge from anions to cations, so they compare only between sites with like neighbours, and to about 0.03 electron. In our tests such counts followed large changes of a gradient, but not always those of about 10%.", "The remaining notes are on the crystal's structure and ground state.", "Another structure of this formula, in space group P2_1/c, made of separate C₆H₃N₃Se₂S₂Cl molecules whose atoms are bonded differently, lies 14 meV per atom below the crystal.", "The magnetic order is undecided, since a rougher run with opposed spins, which are slight within the atomic spheres, ended near or below parallel spins and wasn't followed up.", "In r²SCAN+rVV10, a gap as narrow as this crystal's is often half the real one, or less."]}, "run_times": {"this_property": ["r²SCAN+rVV10 single point with electric field gradients (68 atoms, 40 k-points, spin-polarised): 11 min on 16 vCPUs (Intel Xeon).", "r²SCAN+rVV10 single point (68 atoms, 40 k-points, spin-polarised): 4.4 min on 16 vCPUs (Intel Xeon).", "Together these used 4.0 vCPU-hours."]}}